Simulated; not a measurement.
{"film": "amorphous Ga–Zn oxide (Ga:Zn = 5:1)", "defect": "an added O₂ molecule", "series": "O₂ molecules in amorphous Ga–Zn oxide (Ga:Zn = 5:1), from site to site", "method": "Plane-wave PAW DFT in our DFT code, at the one k-point (¼, ¼, ¼) and at the film's own fixed lattice. r²SCAN found the structures, with the middle of a smooth cutoff at 330 eV in the searches and then at 540 eV. HSE06, DD-PBE0 and HISS are single points at those structures, at 510 eV. DD-PBE0 has 1/ε∞ = 0.309 of exact exchange, by the film's calculated ε∞, and HISS is a double range-separated hybrid. An even number of electrons was relaxed without spin, and then tested for a lower magnetic state in r²SCAN, but not in the hybrids. \"HSE06, relaxed\" is no single point, but has each structure converged again in HSE06. At each charge DFT relaxed starting structures about the site. Where a first round of those gave a form of the wanted sort, with an even number of electrons, a learned potential proposed more. The lowest form of that sort was taken, which needn't be the lowest in the cell. Where hops were searched, it then settled, step by step, into any lower minimum that it reaches with its charge kept, either over less than 0.2 eV or, if that minimum is no hop away, by a way no higher than its lowest hop. The film wasn't annealed about it. The two added O stay bonded: as a molecule at 0, a superoxide at −1 and a peroxide at −2. Unlike other even forms, the molecule was relaxed with spin, as a triplet, and has to keep at least 1.4 of its spin of 2 on its own atoms. Two separate added O may lie lower, and so may the charge −4, as two oxide ions. The first starts lay within about 3.5 Å of the chosen O, and were followed wherever they relaxed to. No dispersion correction was added, which would lower a molecule's energy in the film. Its turning and rattling are treated as harmonic vibrations, which is crude in a wide void. A formation energy has the Fermi level at the same method's conduction edge, counts O from ½O₂ at rest, and has Kumagai and Oba's correction for a charge's images. A level (q/q′) is the Fermi level at which those charges' lowest forms tie. Unless they say otherwise, levels are counted from the same method's conduction edge in the perfect cell, with its atoms at rest, so a positive one is in the band. The valence edge is that cell's highest filled level, and a level under it means that the holes would rather be in the band. Two charges' forms may lie at different places, and what is calculated from both then includes the energy of that move. The edges are from a 2×2×2 mesh through Γ. Electrons that spread over more than a quarter of the atoms are the band's, and give no value. Atoms' charges and spins, lengths and harmonic wavenumbers are r²SCAN's, the last with all but the defect's own atoms held. A free energy adds the ideal gases, those atoms' modes and an O₂'s spin states, less the chosen O's three modes for each O of the film that those atoms include or replace, and no other change in the film's vibrations or edges. To see whether the glass itself had relaxed, each of r²SCAN's forms was undone and relaxed, which can miss a gain. A form one hop away wasn't, and may include one. It's the end of a hop that was recorded, and others may end lower. In, Ga and Zn count as bonded to O, F or N within 2.65, 2.35 and 2.5 Å, and to Cl within 0.35 more. Two anions are bonded within 2.1 Å, or 2.3 with Cl. A metal's count of O leaves out an added O₂. Its bond to O is broken or made if it passes that length by 0.15 Å on both sides. Coordinates are in Å from the middle of the defect's anions, or from the O that has most of a lone hole, as are a form's distances to the chosen site and to other forms. The film's change leaves out any atom that is added or taken out, with its bonds.", "film's_making": "The film is modelled by 8 cubic, periodic and stoichiometric cells of 174 atoms, with no surface and no hydrogen of their own. A learned potential cooled each from a melt, at 10 K/ps from 1,900 to 700 K, at no pressure. r²SCAN relaxed the cells to zero pressure, though a cube keeps a shear stress of about 1 GPa, and aged them: it put a vacancy (neutral, and +2) or a proton at each O, or a hydride beside each metal atom, relaxed, undid that and relaxed again, and kept any form that was over 0.04 eV lower with no O–O or metal–metal bond. A wider search can still find lower ones. A sputtered or ALD film isn't made so, and its structure may differ.", "known_errors": "At 30 sites of ten such defects in three compositions, r²SCAN's search was repeated with up to twice the starts and other random shakes. Of their 55 forms, 51 kept their energy within 0.05 eV. The other four differed by 0.3 to 0.5 eV (20 to 35% of r²SCAN's mean gap), two each way, so a search can miss a lower form. In cells four times as large, relaxed again in r²SCAN at the lower cutoff and with no new search, 55 formation energies moved by 0.13 eV, and 39 levels by 0.12 (root mean squares; both about 9% of that gap). Those of charged added O, of two holes and of two trapped electrons moved by up to 0.5. At the same structures, 16 r²SCAN levels differed in VASP by 0.04 eV, and 47 formation energies by 0.08 (root mean squares; 3 and 6% of that gap). From each method's conduction edge, 27 two-electron levels of added O, and of N, F or Cl in an O's place, lay on average 0.60 eV higher in r²SCAN than in the RPA with G₀W₀'s edge, and 0.42 higher in HSE06 (20 and 14% of G₀W₀'s gap). DD-PBE0's and HISS's differed from the RPA's by 2 and 4% of it (root mean squares).", "lab_check": "No energy or level of this defect in an amorphous film was compared with a measurement, so those and their trends with composition are unchecked. We found no sound measured energy of a peroxide of In, Ga or Zn. In crystals, the enthalpies of making Li₂O₂, SrO₂ and BaO₂ from their metals' oxides and O₂ were compared with measured ones, at 298 K and with r²SCAN's harmonic modes. HSE06's were too high by 0.29 eV for each added O (a root mean square; 49% of their size), which misses our bar of 0.2 eV, DD-PBE0's by 49%, HISS's by 41% and r²SCAN's by 27%. HSE06's changes between metals were off by 17% of the measured changes, within our bar of 50%. HSE06's gap of amorphous InGaZnO₄ is 21% under measured ones, and DD-PBE0's and HISS's are 8 to 9% over.", "cell": {"atoms": "Ga60 Zn12 O102", "side_Å": 12.78, "film's_density_g/cm³": 5.2}, "site": "cell 6, site 99, an O that was chosen beside its cell's widest void", "cell's_gap_eV": {"r²SCAN": 2.15, "HSE06": 3.37, "DD-PBE0": 4.68, "HISS": 4.33, "HSE06, relaxed": 3.42}, "calculated_static_permittivity_in_the_correction": 11.0, "charges": [{"charge": "0", "starting_structures": "28, of which 1 shared their charge with a band, or had another spin on the molecule", "it_is": "a triplet O₂ molecule", "bonds": ["O–O at 1.207 Å"], "its_anions": [{"atom": "O", "its_metals_(and_how_many_O_each_has)": "Zn at 2.46 Å (4 O)", "Bader_charge_e": -0.09, "spin": 0.87}, {"atom": "O", "its_metals_(and_how_many_O_each_has)": "none", "Bader_charge_e": -0.03, "spin": 0.94}], "from_the_chosen_site_Å": 2.13, "film's_change": {"furthest_move": "O by 0.35 Å"}, "atoms_within_3.5_Å_xyz": "O -0.56 -0.14 -0.19; O 0.56 0.14 0.19; O -0.23 1.51 1.88; O 1.35 -0.92 -1.97; O -1.33 -2.06 1.12; O 0.00 1.75 -2.19; Zn -1.79 1.06 -1.95; O 1.51 -2.36 0.78; Zn -0.79 2.81 0.43; Ga 1.54 0.91 -2.47; Ga 2.61 -1.50 -0.64; O -2.40 1.94 -0.31; Ga -0.14 -1.83 -2.56; O -1.76 -0.96 -2.45; Ga -0.06 -3.22 0.36; O 3.22 -0.16 0.58; O 2.11 2.53 1.09", "its_own_atoms'_wavenumbers_cm⁻¹": [1556, 300, 261, 192, 141, 114], "formation_energy_eV": {"r²SCAN": 1.3, "HSE06": 1.72, "DD-PBE0": 1.66, "HISS": 1.54, "HSE06, relaxed": 1.71}, "to_add_for_a_free_energy_eV": {"against": "0.2 bar of O₂", "100 °C": 0.67, "250 °C": 0.92}}, {"charge": "−1", "starting_structures": "14, of which 2 shared their charge with a band, or had another spin on the molecule", "it_is": "a superoxide ion", "bonds": ["O–O at 1.330 Å"], "its_anions": [{"atom": "O", "its_metals_(and_how_many_O_each_has)": "Ga at 2.17 Å (4 O), Zn at 2.29 Å (4 O)", "Bader_charge_e": -0.49, "spin": 0.38}, {"atom": "O", "its_metals_(and_how_many_O_each_has)": "Ga at 2.07 Å (4 O)", "Bader_charge_e": -0.36, "spin": 0.5}], "from_the_chosen_site_Å": 3.83, "film's_change": {"furthest_move": "O by 1.23 Å", "move_over_0.5_Å": "2 O", "bonds_made": "1 Ga–O"}, "atoms_within_3.5_Å_xyz": "O -0.28 0.13 -0.59; O 0.28 -0.13 0.59; Ga 0.12 -2.13 1.09; Ga -0.84 2.30 0.40; Ga -0.19 -1.55 -1.96; Zn 1.43 1.13 -1.75; O 0.87 2.37 -0.29; O -0.84 -2.37 -0.46; O -1.84 1.22 1.56; O 1.54 -0.90 -2.19; O -1.17 -1.52 2.28; Ga -2.62 -0.76 1.27; O 2.00 -1.98 1.12; O -1.42 -0.45 -2.88; Ga -2.60 0.64 -1.83; O -3.18 -0.41 -0.50; O -2.12 2.23 -1.03", "its_own_atoms'_wavenumbers_cm⁻¹": [1161, 448, 360, 267, 230, 200], "highest_filled_Kohn–Sham_level,_where_it's_over_the_valence_edge_and_lies_at_the_defect,_from_the_conduction_edge_eV": {"r²SCAN": -1.58, "HSE06": -2.87, "DD-PBE0": -4.21, "HISS": -3.93, "HSE06, relaxed": -2.73}, "formation_energy_eV": {"r²SCAN": 0.39, "HSE06": 0.58, "DD-PBE0": -0.01, "HISS": 0.06, "HSE06, relaxed": 0.54}, "of_which_the_images'_correction_in_r²SCAN_eV": 0.11, "to_add_for_a_free_energy_eV": {"against": "0.2 bar of O₂", "100 °C": 0.73}}, {"charge": "−2", "starting_structures": "40", "it_is": "a peroxide ion", "bonds": ["O–O at 1.479 Å"], "its_anions": [{"atom": "O", "its_metals_(and_how_many_O_each_has)": "Ga at 1.95 Å (4 O), Ga at 2.21 Å (4 O), Ga at 2.23 Å (4 O)", "Bader_charge_e": -0.74}, {"atom": "O", "its_metals_(and_how_many_O_each_has)": "Zn at 1.93 Å (5 O), Zn at 2.01 Å (4 O)", "Bader_charge_e": -0.7}], "from_the_chosen_site_Å": 2.57, "film's_change": {"furthest_move": "O by 2.10 Å", "move_over_0.5_Å": "3 O and 1 Zn", "bonds_broken": "1 Ga–O and 1 Zn–O", "bonds_made": "3 Ga–O and 1 Zn–O"}, "atoms_within_3.5_Å_xyz": "O -0.32 -0.23 0.62; O 0.32 0.23 -0.62; Ga -2.09 -0.07 -0.18; Zn 2.15 0.55 -0.10; Ga -0.44 1.65 1.77; Zn 0.35 -0.95 -2.24; O -1.78 1.88 0.44; O -1.62 -1.45 -1.50; Ga 0.83 -0.75 2.46; O 1.39 1.74 1.62; O 2.26 -0.95 1.32; O -0.65 0.23 3.02; O 2.24 -0.16 -2.32; O -2.99 -0.94 1.17", "its_own_atoms'_wavenumbers_cm⁻¹": [898, 539, 500, 340, 325, 198], "highest_filled_Kohn–Sham_level,_where_it's_over_the_valence_edge_and_lies_at_the_defect,_from_the_conduction_edge_eV": {"r²SCAN": -1.17, "HSE06": -2.42, "DD-PBE0": -3.75, "HISS": -3.43, "HSE06, relaxed": -2.3}, "formation_energy_eV": {"r²SCAN": -0.36, "HSE06": -0.44, "DD-PBE0": -1.6, "HISS": -1.4, "HSE06, relaxed": -0.49}, "of_which_the_images'_correction_in_r²SCAN_eV": 0.46, "to_add_for_a_free_energy_eV": {"against": "0.2 bar of O₂", "100 °C": 0.78}}], "between_the_charges'_forms_in_r²SCAN_Å": {"0 and −1": 3.3, "0 and −2": 3.0, "−1 and −2": 2.4}, "levels_from_the_conduction_edge_eV": {"(0/−2)": {"r²SCAN": -0.83, "HSE06": -1.08, "DD-PBE0": -1.63, "HISS": -1.47, "HSE06, relaxed": -1.1}, "(0/−1)": {"r²SCAN": -0.91, "HSE06": -1.14, "DD-PBE0": -1.67, "HISS": -1.48, "HSE06, relaxed": -1.17}, "(−1/−2)": {"r²SCAN": -0.76, "HSE06": -1.02, "DD-PBE0": -1.59, "HISS": -1.46, "HSE06, relaxed": -1.03}}, "correlation_energy_U,_the_second_electron's_level_less_the_first's_eV": {"r²SCAN": 0.15, "HSE06": 0.11, "DD-PBE0": 0.08, "HISS": 0.02, "HSE06, relaxed": 0.14}, "stablest_of_these_charges_at_the_conduction_edge,_before_any_hop": {"r²SCAN": "−2", "HSE06": "−2", "DD-PBE0": "−2", "HISS": "−2", "HSE06, relaxed": "−2"}, "those_methods_agree_on_it": true, "note_on_the_runs": "A run of rough relaxations has up to four, with the time of all and the steps of the longest.", "run_times": ["rough r²SCAN relaxations of a search, in our DFT code, 7 runs (176 atoms): 489 to 3,279 s each on 8 vCPUs (AMD EPYC, Intel Xeon).", "rough r²SCAN relaxations of a search, in our DFT code, 30 runs (174 to 176 atoms): 94 to 1,777 s each on 4 vCPUs (AMD EPYC, Intel Xeon).", "relaxations with a learned potential, and not DFT, 2 runs (176 atoms): 7 to 8 s each on one shared H100.", "r²SCAN relaxation and single point, in our DFT code (176 atoms): 310 s on 16 vCPUs (AMD EPYC).", "single points in HSE06, DD-PBE0, HISS, with the search for lower states, in our DFT code, 4 runs (174 to 176 atoms): 39 to 262 s each on one H100.", "HSE06 relaxation and single point, in our DFT code, 4 runs (174 to 176 atoms): 21 to 112 s each on one H100.", "r²SCAN force constants by finite differences, in our DFT code, 4 runs (174 to 176 atoms): 406 to 1,377 s each on 8 vCPUs (AMD EPYC, Intel Xeon).", "r²SCAN relaxation and single point, in our DFT code, 3 runs (174 to 176 atoms): 306 to 812 s each on 8 vCPUs (AMD EPYC, Intel Xeon).", "the molecule O₂ in each method, in our DFT code (2 atoms): 44 s on one H200.", "single points in r²SCAN, HSE06, DD-PBE0, HISS, with the search for lower states, in our DFT code (174 atoms): 133 s on one H100.", "single points in HSE06, with the search for lower states, in our DFT code (174 atoms): 40 s on one H100."]}